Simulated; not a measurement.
{"film": "amorphous InGaZnO₄ (cooled at 270 K/ps)", "defect": "an oxygen vacancy", "series": "Oxygen vacancies in amorphous InGaZnO₄ (cooled at 270 K/ps), from site to site", "method": "Plane-wave PAW DFT in our DFT code, at the one k-point (¼, ¼, ¼) and at the film's own fixed lattice. r²SCAN found the structures, with the middle of a smooth cutoff at 330 eV in the searches and then at 540 eV. HSE06, DD-PBE0 and HISS are single points at those structures, at 510 eV. DD-PBE0 has 1/ε∞ = 0.279 of exact exchange, by the film's calculated ε∞, and HISS is a double range-separated hybrid. An even number of electrons was relaxed without spin, and then tested for a lower magnetic state in r²SCAN, but in the hybrids only at saddles with a narrow gap. \"HSE06, relaxed\" is no single point, but has each structure converged again in HSE06. At each charge DFT relaxed starting structures about the site, and for a full shell that stayed there a learned potential proposed more. The lowest form at the site was taken, which needn't be the lowest in the cell. Where hops were searched, it then settled, step by step, into any lower minimum that it reaches with its electrons kept, either over less than 0.2 eV or, if that minimum is no hop away, by a way no higher than its lowest hop. Values are for the settled form unless they say otherwise. A vacancy lies at that O site of the perfect film which is left over when all O are matched to those by the least movement, so it can move while trapped electrons stay on some of the same metals. An ionised one often settles at another site, and its main level then includes that move. Annealing, which wasn't done, would let an ionised one find lower sites and the glass close up further about it, and so raise its levels. A formation energy has the Fermi level at the conduction edge, counts O from ½O₂ and H from ½H₂ at rest, and has Kumagai and Oba's correction for a charge's images. A level (q/q′) is the Fermi level at which those charges tie. Levels are counted from the same method's conduction edge in the perfect cell, with its atoms at rest, so a negative one is in the gap and a positive one in the band. That edge is at Γ, from a 2×2×2 mesh. Electrons that spread over more than a quarter of the atoms are the band's, and give no value. Atoms' shares and charges, lengths and harmonic wavenumbers are r²SCAN's. A free energy adds the ideal gas and three modes for each atom that comes or goes, and no other change in the film's vibrations or edges. To see whether the glass itself had relaxed, each full shell's form was undone, with any missing O put back in the best of up to 25 holes. A form one hop away wasn't, and may include such a gain. It's the end of one of the lowest few hops, and others may end lower. In, Ga and Zn count as bonded to O within 2.65, 2.35 and 2.5 Å, and to H within 2.45, 2.2 and 2.25. A bond to O is broken or made if it passes that by 0.15 Å on both sides. Coordinates are in Å from the O, the vacant site, the H or the middle of two H.", "film's_making": "The film is modelled by 8 cubic, periodic and stoichiometric cells of 168 atoms, with no surface and no hydrogen of their own. A learned potential cooled each from a melt, at 270 K/ps from 1,900 to 700 K, at no pressure. r²SCAN relaxed the cells to zero pressure, though a cube keeps a shear stress of about 1 GPa, and aged them: it put a vacancy (neutral, and +2) or a proton at each O, or a hydride beside each metal atom, relaxed, undid that and relaxed again, and kept any form that was over 0.04 eV lower with no O–O or metal–metal bond. A wider search can still find lower ones. A sputtered or ALD film isn't made so, and its structure may differ.", "known_errors": "At 34 sites r²SCAN's search was repeated with twice the effort and another seed. Of their 60 forms, 49 kept their energy within 0.05 eV. Seven came out lower, by up to 0.4 eV (about 30% of r²SCAN's gap), and four higher, by up to 0.75. Forms in five compositions were relaxed again in cells eight times as large, in r²SCAN at the lower cutoff and with no new search. Some bare vacancies then gave their electrons to the band, and fell by 0.4 to 1.5 eV (30% of r²SCAN's gap or more), so the small cell can hold forms that a film wouldn't. They were all three neutral ones whose filled level lay within 0.3 eV of the conduction edge, three of 13 from there to 0.7, and seven of nine at +1 within 0.6, but none of 13 deeper forms. With electrons kept at the defect, 39 levels moved by 0.05 eV (root mean square; 4% of that gap), and 81 formation energies by 0.06, but 20 others, in which more than five atoms move over 0.5 Å, by 0.18 (15%). At the same structures, 16 r²SCAN levels differed in VASP by 0.04 eV, and 40 formation energies by 0.07 (root mean squares; 3 and 5% of the gap). From each method's conduction edge, 29 levels lay on average 0.57 eV higher in r²SCAN than in the RPA with G₀W₀'s edge, and 0.40 higher in HSE06 (19 and 14% of G₀W₀'s gap). DD-PBE0's and HISS's differed from the RPA's by 2 and 5% of it (root mean squares), though their gaps are 17% wider. Where the ionised vacancy barely stays at its site, how far it settles depends on the search. ", "lab_check": "We found no measured thermodynamic level or formation energy of this defect in an amorphous film, so those and their trends with composition are unchecked. In crystalline ZnO, each method makes the vacancy deep, with no stable +1 charge, as is observed. Its filled level's depth there was 32% (1.0 eV) less than its absorption peak's energy in HSE06, which misses our bar of 0.8 eV, and 9 to 11% less in DD-PBE0 and HISS. With no bar set, 53 neutral vacancies' filled levels in amorphous InGaZnO₄ were compared with the mean optical depths of states in two sorts of transistor, which were put down to vacancies only by comparison with DFT. On average HSE06's were 17 and 31% too shallow, DD-PBE0's 36 and 13% too deep, and HISS's within 15%. HSE06's gap of amorphous InGaZnO₄ is 21% under measured ones, and DD-PBE0's and HISS's are 8 to 9% over.", "cell": {"atoms": "In24 Ga24 Zn24 O96", "side_Å": 12.96, "film's_density_g/cm³": 5.75}, "site": "cell 8, site 81 (In3Ga), an O that was chosen at random, apart from its cell's others", "that_O_in_the_perfect_film": {"its_metals_(and_how_many_O_each_has)": "Ga at 1.93 Å (4 O), In at 2.11 Å (6 O), In at 2.20 Å (5 O), In at 2.31 Å (6 O)", "Bader_charge_e": -1.31, "electron's_potential_energy_over_the_mean_at_O_eV": -0.48, "atoms_within_3.5_Å_xyz": "O 0.00 0.00 0.00; Ga 1.18 0.46 -1.46; In -0.64 1.29 1.53; In 0.85 -1.58 1.28; In -1.36 -1.42 -1.20; O 0.35 -0.77 -2.59; O 0.17 -2.77 -0.24; O 0.11 -0.45 2.80; O 2.47 1.43 -0.43; O 0.26 2.05 -2.05; O -2.42 0.11 -2.11; O 2.56 -1.57 -1.35; O -2.61 -2.03 0.37; O 2.92 -0.85 1.38; O 0.54 3.20 1.11"}, "cell's_gap_eV": {"r²SCAN": 1.33, "HSE06": 2.42, "DD-PBE0": 3.39, "HISS": 3.34, "HSE06, relaxed": 2.45}, "calculated_static_permittivity_in_the_correction": 12.3, "charges": [{"charge": "+2", "starting_structures": "29, of which 3 went to another place or bonding", "film's_change": {"furthest_move": "O by 1.63 Å", "move_over_0.5_Å": "5 O, 1 Zn, 1 Ga and 1 In", "bonds_broken": "1 In–O, 1 Ga–O and 2 Zn–O", "bonds_made": "4 In–O, 1 Ga–O and 1 Zn–O"}, "atoms_within_3.5_Å_xyz": "In -1.02 1.27 1.21; O -1.82 0.65 -0.71; In -1.33 -1.34 -1.20; O -0.23 -0.53 2.18; O 0.24 -2.44 -0.35; O 0.29 -0.57 -2.62; O 2.28 1.35 -0.58; Ga 1.56 0.73 -2.18; In 0.78 -2.16 1.59; O 0.34 2.94 1.16; O 0.45 2.23 -2.33; O 2.91 -1.05 1.48; O -2.77 -2.09 0.16", "formation_energy_eV": {"r²SCAN": 3.26, "HSE06": 3.42, "DD-PBE0": 4.29, "HISS": 4.4}, "of_which_the_images'_correction_in_r²SCAN_eV": 0.33, "a_lower_form_one_hop_away": {"hop": "the vacancy moves", "barrier_in_r²SCAN_eV": 0.32, "formation_energy_eV": {"r²SCAN": 2.32, "HSE06": 2.52, "DD-PBE0": 3.38, "HISS": 3.52, "HSE06, relaxed": 2.6}}}, {"charge": "+1", "starting_structures": "6, of which 1 gave electrons to the conduction band", "trapped_electrons": {"of_the_highest_filled_level": "In with 5 O has 33% (and gains 0.48 e)"}, "film's_change": {"furthest_move": "Zn by 0.94 Å", "move_over_0.5_Å": "1 Zn, 1 Ga, 2 O and 1 In", "bonds_broken": "1 In–O and 1 Zn–O", "bonds_made": "2 In–O, 1 Ga–O and 1 Zn–O"}, "trapped_electrons'_Kohn–Sham_level_eV": {"r²SCAN": -0.41, "HSE06": -0.86, "DD-PBE0": -1.7, "HISS": -1.31, "HSE06, relaxed": -0.96}, "formation_energy_eV": {"r²SCAN": 3.67, "HSE06": 3.61, "DD-PBE0": 4.05, "HISS": 4.19, "HSE06, relaxed": 3.66}, "of_which_the_images'_correction_in_r²SCAN_eV": 0.07}, {"charge": "0", "starting_structures": "35, of which 9 gave electrons to the conduction band", "trapped_electrons": {"of_the_highest_filled_level": "In with 4 O has 16% (and gains 0.66 e), In with 3 O has 12% (and gains 0.51 e)", "closest_of_those_metals": "In–In at 2.68 Å, against 3.25 in the perfect film"}, "film's_change": {"furthest_move": "Zn by 1.01 Å", "move_over_0.5_Å": "2 Zn, 1 In, 1 Ga and 1 O", "bonds_broken": "2 In–O and 1 Zn–O", "bonds_made": "1 In–O, 1 Ga–O and 1 Zn–O"}, "atoms_within_3.5_Å_xyz": "In 0.82 -0.75 0.99; In -0.73 1.43 1.28; O 0.24 -2.36 -0.23; In -1.42 -1.45 -1.27; O 0.36 -0.65 -2.61; O 2.30 1.39 -0.62; Ga 1.55 0.71 -2.19; O 0.28 2.13 -2.23; O -2.40 0.15 -2.09; O 0.51 -0.96 3.04; O 2.93 -0.83 1.35; O -2.61 -2.05 0.34; O 2.72 -1.65 -1.45", "trapped_electrons'_Kohn–Sham_level_eV": {"r²SCAN": -1.23, "HSE06": -1.98, "DD-PBE0": -2.88, "HISS": -2.63, "HSE06, relaxed": -2.01}, "formation_energy_eV": {"r²SCAN": 3.44, "HSE06": 3.11, "DD-PBE0": 3.14, "HISS": 3.36, "HSE06, relaxed": 3.1}}], "level_(+2/0)_from_the_conduction_edge_eV": {"r²SCAN": 0.09, "HSE06": -0.16, "DD-PBE0": -0.57, "HISS": -0.52}, "that_level_with_the_lower_forms_one_hop_away_eV": {"r²SCAN": 0.56, "HSE06": 0.29, "DD-PBE0": -0.12, "HISS": -0.08, "HSE06, relaxed": 0.25}, "stable_charge_at_the_conduction_edge,_before_any_hop": {"r²SCAN": "+2", "HSE06": "0", "DD-PBE0": "0", "HISS": "0"}, "those_methods_agree_on_it": false, "levels_with_every_charge_at_the_chosen_site_eV": {"(+2/+1)": {"r²SCAN": 0.41, "HSE06": 0.19, "DD-PBE0": -0.24, "HISS": -0.21}, "(+1/0)": {"r²SCAN": -0.23, "HSE06": -0.5, "DD-PBE0": -0.91, "HISS": -0.83, "HSE06, relaxed": -0.56}}, "correlation_energy_U_there,_the_second_electron's_level_less_the_first's_eV": {"r²SCAN": -0.64, "HSE06": -0.69, "DD-PBE0": -0.68, "HISS": -0.62}, "notes": ["At charge +2, relaxing in HSE06 led to another structure, with a move of 0.5 Å, so that has no value.", "At charge +2, the film doesn't go back once the defect is undone, but in r²SCAN stays 0.12 eV over where it began.", "At charge +1, in r²SCAN, the highest filled level lies over the conduction edge or within 0.6 eV of it, so in a larger cell the band may take its electrons.", "In HSE06, the other charge is the stable one after that hop."], "note_on_the_runs": "A run of rough relaxations has up to four, with the time of all and the steps of the longest.", "run_times": ["rough r²SCAN relaxations of a search, in our DFT code, 34 runs (167 to 168 atoms): 49 to 814 s each on 8 vCPUs (AMD EPYC, Intel Xeon).", "relaxations with a learned potential, and not DFT, 2 runs (167 atoms): 11 to 13 s each on one shared H100.", "r²SCAN relaxation and single point, in our DFT code, 5 runs (167 to 168 atoms): 185 to 320 s each on 8 vCPUs (AMD EPYC, Intel Xeon).", "single points in HSE06, DD-PBE0, HISS, with the search for lower states, in our DFT code, 3 runs (167 to 168 atoms): 39 to 51 s each on one H200.", "HSE06 relaxation and single point, in our DFT code, 3 runs (167 to 168 atoms): 20 to 54 s each on one H200.", "rough r²SCAN relaxations of a search, in our DFT code, 4 runs (167 atoms): 150 to 444 s each on 4 vCPUs (AMD EPYC, Intel Xeon).", "single points in HSE06, DD-PBE0, HISS, with the search for lower states, in our DFT code (167 atoms): 125 s on one H100.", "HSE06 relaxation and single point, in our DFT code (167 atoms): 49 s on one H100.", "the molecule O₂ in each method, in our DFT code (2 atoms): 69 s on one H200.", "r²SCAN force constants by finite differences, in our DFT code (168 atoms): 227 s on 8 vCPUs (AMD EPYC).", "single points in r²SCAN, HSE06, DD-PBE0, HISS, with the search for lower states, in our DFT code (168 atoms): 117 s on one H200.", "single points in HSE06, with the search for lower states, in our DFT code (168 atoms): 37 s on one H200."]}